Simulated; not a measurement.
{"formula": "SrAg2InAl", "space_group": "Imm2", "property": "plasma frequency and Fermi velocity", "method": {"name": "r²SCAN", "program": "The DFT code and BoltzTraP2 26.3.1", "known_error": "In our tests on 28 metals, its plasma frequencies missed the measured ones by 13% in the median and were mostly too high, most of all in the magnets Fe and FeSn, at 1.7 and 2.6 times the measured."}, "notes": ["BoltzTraP2 interpolated the bands from 724 irreducible k-points. The sums over the Fermi surface are at 300 K, without spin–orbit coupling. The plasma frequency is Drude's, unscreened. All electrons are taken to have one mean free path λ, which isn't calculated. Correlations that make electrons heavier are left out."], "structure": {"cell": {"a": 4.6, "b": 4.634, "c": 11.227}, "sites": [["Sr", "2a", 0, 0, 0], ["Ag", "2a", 0, 0, 0.3937], ["Ag", "2b", 0, 0.5, 0.7358], ["In", "2b", 0, 0.5, 0.2543], ["Al", "2a", 0, 0, 0.6211]], "relaxed_in": "r²SCAN", "starting_structure": "a calculated one from the Alexandria database"}, "values": {"plasma_frequency_eV": 5.17, "rms_fermi_velocity_1e5_m_per_s": 8.13, "resistivity_times_mean_free_path_1e-16_ohm_m2": 16.1, "lowest_plasma_frequency_eV": 4.78, "highest_plasma_frequency_eV": 5.38, "resistivity_times_mean_free_path_along_best_axis_1e-16_ohm_m2": 14.8, "resistivity_times_mean_free_path_along_worst_axis_1e-16_ohm_m2": 17.8}, "ground_state": {"method": "r²SCAN", "program": "dft", "energy_above_hull_meV_per_atom": 72, "magnetic_order": "none"}, "notes_on_the_results": {"notes": ["The plasma frequency is 5.38 eV along b, 5.33 along c and 4.78 along a, with a root mean square of 5.17. On their own k-mesh, these sums have 0.37 states per eV and atom at the Fermi level.", "The resistivity times λ is 14.8 × 10⁻¹⁶ Ω m² along b, 16.1 along c and 17.8 along a, with a harmonic mean of 16.1."]}, "run_times": {"this_property": ["r²SCAN single point with band energies, 2 runs (5 atoms, 432 k-points): 24 s (bands at 110 k-points) and 37 s (bands at 258 k-points) on 4 vCPUs (AMD EPYC).", "r²SCAN single point with band energies, 3 runs (5 atoms, 432 k-points): from 14 s (bands at 320 k-points) to 18 s (bands at 724 k-points) on 16 vCPUs (AMD EPYC), summing to 47 s.", "BoltzTraP2, band interpolation and Boltzmann transport, 3 runs (5 atoms, 4 bands): from 11 s (110 irreducible k-points) to 12 s (724 irreducible k-points) on 4 vCPUs (AMD EPYC), summing to 35 s.", "Together these used 19 vCPU-minutes."]}}